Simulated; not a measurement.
{"film": "amorphous In–Zn oxide (In:Zn = 1:3)", "defect": "one added H", "method": "Plane-wave PAW DFT in VASP 6.6.1, with the potentials In_d, Ga_d_GW, Zn, O and H, at 450 eV, in a periodic amorphous cell of about 72 metal atoms, made self-consistent at the one k-point (¼, ¼, ¼). Each run begins with a rough one in PBEsol, which in a charged cell gives a BRMIX warning, as it starts from neutral atoms. Every run is a single point at a structure that r²SCAN relaxed in our DFT code, in a cell that a learned potential had quenched. A defect's structure is a minimum from a search about one site. It needn't be the lowest there, nor its charge the stable one. The cell has one defect for about 100 O, and a uniform background cancels any charge. Its O are matched to the perfect film's by the least movement, which also names any vacant site, and a distance from the defect is from the nearest of that site and its H. r²SCAN and LAK are meta-GGAs, and HSE06 is a screened hybrid. A quadrupole coupling, as NMR sees it, is C_Q = eQV_zz/h, where V_zz is the largest principal value in size of the electric field gradient at the nucleus, with the atoms at rest and no spin. η is that tensor's asymmetry, from 0 to 1, and near 1 the sign of C_Q means little. Q is 2.85783 for ²H, −25.58 for ¹⁷O, 772 for ¹¹⁵In, 107 for ⁷¹Ga and 122 for ⁶⁷Zn, in mb (Pyykkö, Mol. Phys. 116, 1328, 2018), the last good to 8%. The cores are frozen, so their polarisation is left out. The atoms described are any H, any hydroxyl's O, the nearest metal to any H on metal and, where electrons are trapped, the nearby metal or pair of metals whose spheres gain most s electrons in r²SCAN. Beside an H, those must also match the metals that hold the electrons in our DFT code. If that leaves no O or no metal, the most changed one is added, which is that within 4 Å whose 1s level the defect moves most, up or down. In, Ga and Zn count as bonded to O within 2.65, 2.35 and 2.5 Å, and to H within 2.45, 2.2 and 2.25, and H to O within 1.3.", "film's_making": "The film is modelled by 7 cubic, periodic and stoichiometric cells of 153 atoms, with no surface and no hydrogen of their own. A learned potential cooled each from a melt, at 30 K/ps from 1,900 to 700 K, at no pressure. Most compositions were cooled more slowly, but those like this one then tend to crystallise. 3 more of this film's cells were dropped for beginning to crystallise. r²SCAN relaxed the cells to zero pressure, though a cube keeps a shear stress of about 1 GPa, and aged them: it put a vacancy (neutral, and +2) or a proton at each O, or a hydride beside each metal atom, relaxed, undid that and relaxed again, and kept any form that was over 0.04 eV lower with no O–O or metal–metal bond. A wider search can still find lower ones. A sputtered or ALD film isn't made so, and its structure may differ.", "known_errors": "Against PySCF's r²SCAN with all electrons in 11 small molecules, the gradients at In, Ga and Zn were on average 10 to 12% too small with the usual potentials, and 2 to 4% with semicore ones, which free the next s and p shells. With either they were about 4% too small at O, and 3% too large at H. In four cells of amorphous InGaZnO₄, semicore potentials raised In's by 10%, Ga's by 9% and Zn's by 4%. No value here is corrected for that. In five defects' cells with the usual potentials, a cutoff of 600 eV or four k-points moved an element's in r²SCAN by under 1% on average. No larger cell was tried, and no second code has repeated a film.", "lab_check": "Against seven measured couplings of Zn, Ga and O in crystalline oxides and hydroxides, r²SCAN's median miss was 20%, which misses our bar of 15%, LAK's 20% and HSE06's 18%. r²SCAN's were 20 to 26% too small at three Ga, 43% at the one Zn, and up to 17% too large at three O. With semicore potentials, which we tried afterwards, its median miss was 18%. We found none at In or H, or in a film.", "series": "Quadrupole couplings: added H atoms in amorphous In–Zn oxide (In:Zn = 1:3)", "cell": {"name": "cell 5, site 112", "atoms_with_no_defect": "In18 Zn54 O81", "side_Å": 12.4, "film's_density_g/cm³": 6.03}, "charge": "+1", "hydrogen_is": "a hydroxyl", "atoms_within_4_Å_of_the_defect_or_described_below,_by_their_numbers_in_this_cell,_xyz_in_Å": "H 153: 0.00 0.00 0.00; O 139: -0.71 -0.54 0.42; O 108: 0.64 1.70 -0.59; Zn 49: 0.73 -0.23 -2.30; Zn 28: -2.34 0.69 0.01; Zn 29: 0.54 2.18 1.26; In 13: 0.19 -1.17 2.32; O 88: 1.19 0.74 2.35; O 124: 2.41 -0.69 -1.41; In 4: -1.61 -2.35 -0.76; O 112: -0.20 -1.99 -2.35; Zn 33: -0.72 2.49 -1.72; O 83: -0.73 0.94 -2.95; O 100: -2.89 -0.75 -1.21; Zn 66: 2.60 -2.08 -0.18; O 137: 1.79 -2.41 1.51; Zn 26: 2.33 2.66 -0.72; O 92: -2.56 2.40 -1.02; Zn 32: 3.06 0.73 1.94; O 150: -1.17 -0.03 3.63; O 110: -0.99 3.32 1.67; O 142: -3.54 0.54 1.47; O 117: -0.15 -3.92 -0.29", "about_this_form": ["The perfect film here is a lower form of the cell, to which the search for this defect led."], "nuclei": [{"nucleus": "²H of atom 153", "is": "a hydroxyl's H", "neighbours_(and_how_many_O_each_metal_has)": "nearest O at 0.986 and 1.91 Å; its O has Zn at 2.09 Å (4 O), In at 2.19 Å (6 O), In at 2.34 Å (6 O)", "C_Q_MHz": {"r²SCAN": 0.236, "LAK": 0.234, "HSE06": 0.237}, "η": {"r²SCAN": 0.04, "LAK": 0.04, "HSE06": 0.04}}, {"nucleus": "¹⁷O of atom 139", "is": "a hydroxyl's O", "neighbours_(and_how_many_O_each_metal_has)": "Zn at 2.09 Å (4 O), In at 2.19 Å (6 O), In at 2.34 Å (6 O); H at 0.986 Å", "from_the_defect_Å": 0.99, "in_the_perfect_film": "Zn at 1.99 Å (4 O), In at 2.11 Å (6 O), Zn at 2.16 Å (5 O), In at 2.20 Å (6 O)", "moved_from_there_Å": 0.21, "in_the_perfect_film_in_r²SCAN": {"C_Q_MHz": 2.11, "η": 0.96}, "C_Q_MHz": {"r²SCAN": -5.23, "LAK": -5.54, "HSE06": -5.26}, "η": {"r²SCAN": 0.45, "LAK": 0.4, "HSE06": 0.45}}, {"nucleus": "⁶⁷Zn of atom 49", "is": "the most changed metal within 4 Å", "neighbours": "O at 1.95, 1.98, 1.99 and 2.07 Å; nearest metal Zn at 2.81 Å", "from_the_defect_Å": 2.43, "in_the_perfect_film": "O at 1.96, 2.08, 2.12, 2.15 and 2.16 Å; nearest metal Zn at 2.99 Å", "moved_from_there_Å": 0.83, "in_the_perfect_film_in_r²SCAN": {"C_Q_MHz": 15.7, "η": 0.58}, "C_Q_MHz": {"r²SCAN": 24.0, "LAK": 24.5, "HSE06": 24.4}, "η": {"r²SCAN": 0.88, "LAK": 0.87, "HSE06": 0.9}}], "other_atoms_within_4_Å": {"columns": "the atom (and its neighbours), its distance from the defect in Å, C_Q in MHz in the perfect film in r²SCAN, the same here in r²SCAN, LAK and HSE06, and η here in r²SCAN", "rows": ["O 108 (Zn3, was Zn4) 1.91 1.74 1.34 1.26 1.39 0.90", "Zn 28 (4 O) 2.44 13.6 19.6 20.2 20.0 0.47", "Zn 29 (4 O) 2.57 28.9 22.9 23.2 23.3 0.19", "In 13 (6 O) 2.60 -143 -165 -165 -174 0.88", "O 88 (InZn3) 2.73 0.93 1.19 1.11 1.24 0.55", "O 124 (Zn4) 2.88 2.60 2.69 2.59 2.76 0.48", "In 4 (6 O) 2.95 179 289 287 305 0.51", "O 112 (InZn3) 3.09 -1.36 1.54 1.45 1.67 0.93", "Zn 33 (4 O) 3.11 -13.3 12.6 13.0 13.2 0.50", "O 83 (In2Zn2) 3.18 2.67 2.33 2.27 2.43 0.82", "O 100 (In2Zn2) 3.22 -2.33 -2.37 -2.28 -2.49 0.50", "Zn 66 (3 O) 3.34 53.6 53.3 54.3 53.9 0.21", "O 137 (InZn3) 3.36 -1.29 -1.48 -1.33 -1.59 0.84", "Zn 26 (4 O) 3.61 23.0 23.3 23.8 23.7 0.29", "O 92 (Zn4) 3.66 -2.05 -2.13 -2.12 -2.15 0.80", "Zn 32 (4 O) 3.69 18.3 18.0 18.4 18.5 0.89", "O 150 (In2Zn2) 3.81 1.96 -1.88 -1.78 1.97 0.97", "O 110 (InZn3) 3.84 1.33 1.33 1.25 1.39 0.62", "O 142 (Zn4) 3.87 2.39 2.59 2.47 2.67 0.98", "O 117 (In2Zn2) 3.93 2.21 2.28 2.14 2.46 0.10"]}, "run_times": ["r²SCAN ground state, with core levels and field gradients, in VASP, 2 runs (153 to 154 atoms): 509 to 632 s each on 16 vCPUs (AMD EPYC).", "LAK ground state, with core levels and field gradients, in VASP (154 atoms): 539 s on 16 vCPUs (AMD EPYC).", "HSE06 ground state, with core levels and field gradients, in VASP (154 atoms): 2,152 s on 16 vCPUs (AMD EPYC)."]}